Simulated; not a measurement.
{"formula": "Cs2GeOSeS", "space_group": "C2/m", "property": "band gap", "method": {"name": "HSE06, without phonons or spin–orbit coupling, but for the values that name the coupling", "program": "dft", "known_error": "In our tests on 150 semiconductors to which it gave 1 to 4 eV, HSE06 missed the measured gap by 0.3 eV on average, and was up to about 1 eV too narrow in ionic ones."}, "values": {"band_gap_eV": 3.61, "gap_type": "direct", "valence_top_at": "Γ", "conduction_bottom_at": "Γ", "least_direct_gap_eV": 3.61, "band_gap_with_spin_orbit_eV": 3.6}, "structure": {"cell": {"a": 14.489, "b": 7.071, "c": 10.022, "beta": 131.46}, "sites": [["Cs", "4i", 0.0652, 0, 0.2963], ["Cs", "4i", 0.3079, 0, 0.2044], ["Ge", "4i", 0.3936, 0, 0.8321], ["O", "4g", 0, 0.3195, 0], ["Se", "4i", 0.2071, 0, 0.7611], ["S", "4i", 0.3891, 0, 0.6132]], "relaxed_in": "r²SCAN+rVV10", "starting_structure": "a calculated one from the Open Quantum Materials Database"}, "ground_state": {"method": "r²SCAN+rVV10", "program": "dft", "energy_above_hull_meV_per_atom": 16, "band_gap_eV": 2.96, "magnetic_order": "none"}, "notes_on_the_results": {"notes": ["The gap with spin–orbit coupling is HSE06's, less the 0.01 eV that the coupling takes from the gap in r²SCAN on this structure."]}, "run_times": {"this_property": ["HSE06 single point with band energies (12 atoms, 36 k-points, bands at 3 k-points): 27 s on 16 vCPUs (AMD EPYC).", "r²SCAN single point, 2 runs (12 atoms): 12 s (36 k-points) and 22 s (108 k-points) on 4 vCPUs.", "r²SCAN single point with band energies (12 atoms, 36 k-points, bands at 61 k-points): 10 s on 16 vCPUs (AMD EPYC).", "r²SCAN single point with band energies (12 atoms, 36 k-points, bands at 5 k-points): 10 s on 4 vCPUs (AMD EPYC).", "r²SCAN+SOC single point with band energies (12 atoms, 36 k-points, with a search for the band edges over many further k-points): 14 s on 16 vCPUs (AMD EPYC).", "Together these used 17 vCPU-minutes.", "Of these, the runs added for a study of the band edges with spin–orbit coupling (methods run: r²SCAN, r²SCAN+SOC) used 9.3 vCPU-minutes.", "A calculation may also rest on runs that weren't added for it."]}}